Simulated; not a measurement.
{"formula": "CrHfTaO6", "space_group": "P4_2nm", "property": "a calculation that gave no result", "of": {"calculation": "magnetocrystalline anisotropy", "settings": {"functional": "r2SCAN", "self-consistent": false}}, "method": {"name": "magnetocrystalline anisotropy, for the crystal as relaxed in r²SCAN+U (U = 1 eV on Cr)", "program": "dft"}, "notes": ["The remaining notes are on the crystal's structure and ground state.", "In our tests on oxides, the gap in r²SCAN with a U missed measured ones by 0.5 eV on average, and was about as often too wide as too narrow.", "r²SCAN+U can choose the wrong magnetic order, or give one to a crystal that really has none."], "structure": {"cell": {"a": 4.713, "c": 9.266}, "sites": [["Cr", "2a", 0, 0, 0], ["Hf", "2a", 0, 0, 0.3308], ["Ta", "2a", 0, 0, 0.6659], ["O", "4c", 0.189, 0.189, 0.8325], ["O", "4c", 0.1984, 0.1984, 0.5078], ["O", "4c", 0.2003, 0.2003, 0.162]], "relaxed_in": "r²SCAN+U (U = 1 eV on Cr)", "starting_structure": "a calculated one from the Alexandria database"}, "ground_state": {"method": "r²SCAN+U", "program": "dft", "energy_above_hull_meV_per_atom": 23, "magnetic_order": "antiferromagnetic"}, "notes_on_the_results": {"notes": ["The anisotropy is not settled, since the spins' response to spin–orbit coupling comes out unstable. An unstable response may be the method's fault, or the calculated collinear order may be no minimum."]}, "run_times": {"this_calculation": ["r²SCAN single point with force-theorem magnetic anisotropy, stopped by an error, 3 runs (36 atoms, 45 k-points, spin-polarised): 2.9 to 3.5 min each on 16 vCPUs (AMD EPYC), summing to 10 min."]}}